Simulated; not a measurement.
{"series": "the Si vacancy in a stack of SiO₂ on 4H-SiC(1-100), by its depth at interface 1, 4H-SiC(1-100) under SiO₂", "what_changes": "its depth, and with it the local bonds and strain, and the potential of any built-in field, which in a glass is an accident of this small cell", "about": "These values are gathered from the members' own records, and the series may have further members that aren't given here. A pair of members is compared in the methods that have both. The methods disagree on it if two put it in opposite orders, each by more than any stated margin, and it's otherwise too close to tell if one is within that margin. Signs are counted likewise. A percentage is null where the mean size is within the margin. Agreement between methods doesn't show that they're right.", "quantities": [{"quantity": "the level +2/+1, in eV over the valence edge of 4H-SiC", "methods_and_checks": ["Plane-wave PAW DFT, with waves that fade out about a cutoff of 510 eV and end at 561, the one k-point (¼, ¼, ¼) and 0.01 eV of Gaussian smearing. The meta-GGA r²SCAN and the screened hybrid HSE06 each relaxed all the atoms, at a fixed lattice. Each cell is a periodic stack of 200 to 350 atoms or so, and a charge's images are corrected for in a model of layered dielectrics. Each charge has the lowest form that a search found near that site with the charge kept at the defect. Where a level lies outside the stack's gap, one of its charges is only metastable, and may lie several eV over a form that gives its carrier to the bands. A layer's band edges are calculated apart, in the same functional on a k-mesh, and lined up by the potential at its inner atoms. They are the bulk material's, and lack a thin layer's confinement, though a monolayer's are those of the lone sheet. A crystal's have r²SCAN's shift from spin–orbit coupling, which nothing else has, and a glass's lie in the tails of its bands. Against 10 measured levels of dangling bonds at Si and SiC under SiO₂, HSE06 was 0.58 eV off on average (28% of the gap). That failed our check, as it did no better between like cases than predicting no change. On Si its +1/0 levels were on average 0.31 eV too low (28%), and its 0/−1 levels 0.13 eV too high (12%). On SiC those of a C adatom over a second-layer C, which may not be the measured centre, were 2.01 eV too high (62%). On the hollow site, which was tried afterwards, its +1/0 level was 0.43 eV too low (13%), and its 0/−1 level 0.92 eV too high (28%). Against 46 measured levels of main-group defects in bulk crystals, placed in the middle of such stacks' channels, HSE06 gave a value for 43, and was 0.13 eV off on average (7% of the gap). That missed our marks, but beat predicting no change between like cases. Against 24 measured levels of transition metals placed likewise, HSE06 was 0.18 eV off on average (13% of the gap). That passed our check. Against 9 measured levels in insulators, which are less surely assigned, HSE06 gave a value for 7, and was 0.54 eV off on average (8% of the insulator's calculated gap), mostly too low. That missed our marks, but beat predicting no change between like cases. Against 36 measured valence offsets at insulators, HSE06 was 0.73 eV off on average (36% of their size), mostly too low. That missed our marks, but beat predicting no change between like cases. HSE06's isotropic hyperfine couplings were a median of 22% from 9 measured ones. That missed our marks, but beat predicting no change between like cases."], "members": [{"member": "5.5 Å into the 4H-SiC from interface 1, 4H-SiC(1-100) under SiO₂ (at Si92, which was bonded to four C)", "note": "In HSE06's charge +2, +1 and 0 a neighbouring C has moved into the vacant site and left its own, which makes another defect. So a level between such a charge and another joins two different defects.", "HSE06": 1.26, "HISS": 1.45, "TASK": 1.0, "r²SCAN": 0.88}, {"member": "3.7 Å into the 4H-SiC from interface 1, 4H-SiC(1-100) under SiO₂ (at Si118, which was bonded to four C)", "note": "In HSE06's charge +2, +1 and 0 a neighbouring C has moved into the vacant site and left its own, which makes another defect. So a level between such a charge and another joins two different defects.", "HSE06": 1.19, "HISS": 1.37, "TASK": 0.95, "r²SCAN": 0.82}, {"member": "2.8 Å into the 4H-SiC from interface 1, 4H-SiC(1-100) under SiO₂ (at Si121, which was bonded to four C)", "note": "In HSE06's charge +2, +1 and 0 a neighbouring C has moved into the vacant site and left its own, which makes another defect. So a level between such a charge and another joins two different defects.", "HSE06": 1.15, "HISS": 1.32, "TASK": 0.91, "r²SCAN": 0.78}, {"member": "1.9 Å into the 4H-SiC from interface 1, 4H-SiC(1-100) under SiO₂ (at Si131, which was bonded to four C)", "note": "In HSE06's charge +2, +1 and 0 a neighbouring C has moved into the vacant site and left its own, which makes another defect. So a level between such a charge and another joins two different defects. In HSE06's charge +2 and +1 the defect's rebonding has left Si192 short of a bond, about 4 Å away and 0.8 Å into the amorphous SiO₂ from interface 1, 4H-SiC(1-100) under SiO₂. A carrier on such an atom counts as staying at the defect, but the place given and the model of the images don't follow it there. ", "HSE06": 1.08, "HISS": 1.29, "TASK": 0.8, "r²SCAN": 0.68}, {"member": "1.0 Å into the 4H-SiC from interface 1, 4H-SiC(1-100) under SiO₂ (at Si151, which was bonded to three C and one O)", "note": "In HSE06's charge +3, +2, +1, 0 and −1 a neighbouring C has moved into the vacant site and left its own, which makes another defect. So a level between such a charge and another joins two different defects. In HSE06 these atoms have left their sites in the clean stack, by up to 3.7 Å: in charge +3, +2, 0, −1 and −2, C136, O209 and O210; in charge +1, O209; in charge −3 and −4, Si146 and O209. The energies and levels of such a charge include that rearrangement. In charge +1 and −4 the atoms ended in different forms in HSE06 and r²SCAN, so part of their difference is one of structure. In HSE06's charge −2 the defect's rebonding has left C98 short of a bond, about 5 Å away and 4.6 Å into the 4H-SiC from interface 1, 4H-SiC(1-100) under SiO₂. In HSE06's charge −3 and −4 the defect's rebonding has left C133 short of a bond, about 5 Å away and 2.1 Å into the 4H-SiC from interface 1, 4H-SiC(1-100) under SiO₂. A carrier on such an atom counts as staying at the defect, but the place given and the model of the images don't follow it there. A cell of twice the area moves HSE06's energy of charge +3 by -0.30 eV, −2 by -0.26 eV and −3 by +0.21 eV, so the values aren't converged to better than that.", "HSE06": 0.89, "HISS": 1.06, "TASK": 1.22, "r²SCAN": 0.66}], "agreement": {"margin": 0.05, "HISS against HSE06": {"on_each_member's_sign": {"agree": 5, "disagree": 0}, "on_each_pair's_order": {"agree": 8, "disagree": 0, "too_close_to_tell": 2}, "mean_difference": 0.184, "mean_absolute_difference_as_percent_of_the_mean_size": 16.5, "mean_absolute_difference_in_changes_between_members_as_percent_of_their_mean_size": 11.8}, "TASK against HSE06": {"on_each_member's_sign": {"agree": 5, "disagree": 0}, "on_each_pair's_order": {"agree": 4, "disagree": 4, "too_close_to_tell": 2}, "mean_difference": -0.138, "mean_absolute_difference_as_percent_of_the_mean_size": 24.2, "mean_absolute_difference_in_changes_between_members_as_percent_of_their_mean_size": 145.9}, "r²SCAN against HSE06": {"on_each_member's_sign": {"agree": 5, "disagree": 0}, "on_each_pair's_order": {"agree": 8, "disagree": 0, "too_close_to_tell": 2}, "mean_difference": -0.35, "mean_absolute_difference_as_percent_of_the_mean_size": 31.4, "mean_absolute_difference_in_changes_between_members_as_percent_of_their_mean_size": 41.2}}}, {"quantity": "the level +1/0, in eV over the valence edge of 4H-SiC", "methods_and_checks": ["Plane-wave PAW DFT, with waves that fade out about a cutoff of 510 eV and end at 561, the one k-point (¼, ¼, ¼) and 0.01 eV of Gaussian smearing. The meta-GGA r²SCAN and the screened hybrid HSE06 each relaxed all the atoms, at a fixed lattice. Each cell is a periodic stack of 200 to 350 atoms or so, and a charge's images are corrected for in a model of layered dielectrics. Each charge has the lowest form that a search found near that site with the charge kept at the defect. Where a level lies outside the stack's gap, one of its charges is only metastable, and may lie several eV over a form that gives its carrier to the bands. A layer's band edges are calculated apart, in the same functional on a k-mesh, and lined up by the potential at its inner atoms. They are the bulk material's, and lack a thin layer's confinement, though a monolayer's are those of the lone sheet. A crystal's have r²SCAN's shift from spin–orbit coupling, which nothing else has, and a glass's lie in the tails of its bands. Against 10 measured levels of dangling bonds at Si and SiC under SiO₂, HSE06 was 0.58 eV off on average (28% of the gap). That failed our check, as it did no better between like cases than predicting no change. On Si its +1/0 levels were on average 0.31 eV too low (28%), and its 0/−1 levels 0.13 eV too high (12%). On SiC those of a C adatom over a second-layer C, which may not be the measured centre, were 2.01 eV too high (62%). On the hollow site, which was tried afterwards, its +1/0 level was 0.43 eV too low (13%), and its 0/−1 level 0.92 eV too high (28%). Against 46 measured levels of main-group defects in bulk crystals, placed in the middle of such stacks' channels, HSE06 gave a value for 43, and was 0.13 eV off on average (7% of the gap). That missed our marks, but beat predicting no change between like cases. Against 24 measured levels of transition metals placed likewise, HSE06 was 0.18 eV off on average (13% of the gap). That passed our check. Against 9 measured levels in insulators, which are less surely assigned, HSE06 gave a value for 7, and was 0.54 eV off on average (8% of the insulator's calculated gap), mostly too low. That missed our marks, but beat predicting no change between like cases. Against 36 measured valence offsets at insulators, HSE06 was 0.73 eV off on average (36% of their size), mostly too low. That missed our marks, but beat predicting no change between like cases. HSE06's isotropic hyperfine couplings were a median of 22% from 9 measured ones. That missed our marks, but beat predicting no change between like cases."], "members": [{"member": "5.5 Å into the 4H-SiC from interface 1, 4H-SiC(1-100) under SiO₂ (at Si92, which was bonded to four C)", "note": "In HSE06's charge +2, +1 and 0 a neighbouring C has moved into the vacant site and left its own, which makes another defect. So a level between such a charge and another joins two different defects.", "HSE06": 2.06, "HISS": 2.37, "TASK": 1.9, "r²SCAN": 1.67}, {"member": "3.7 Å into the 4H-SiC from interface 1, 4H-SiC(1-100) under SiO₂ (at Si118, which was bonded to four C)", "note": "In HSE06's charge +2, +1 and 0 a neighbouring C has moved into the vacant site and left its own, which makes another defect. So a level between such a charge and another joins two different defects.", "HSE06": 1.97, "HISS": 2.28, "TASK": 1.8, "r²SCAN": 1.59}, {"member": "2.8 Å into the 4H-SiC from interface 1, 4H-SiC(1-100) under SiO₂ (at Si121, which was bonded to four C)", "note": "In HSE06 these two charges are never the lowest together. In HSE06's charge +2, +1 and 0 a neighbouring C has moved into the vacant site and left its own, which makes another defect. So a level between such a charge and another joins two different defects.", "HSE06": 2.07, "HISS": 2.38, "TASK": 1.88, "r²SCAN": 1.66}, {"member": "1.9 Å into the 4H-SiC from interface 1, 4H-SiC(1-100) under SiO₂ (at Si131, which was bonded to four C)", "note": "In HSE06's charge +2, +1 and 0 a neighbouring C has moved into the vacant site and left its own, which makes another defect. So a level between such a charge and another joins two different defects. In HSE06's charge +2 and +1 the defect's rebonding has left Si192 short of a bond, about 4 Å away and 0.8 Å into the amorphous SiO₂ from interface 1, 4H-SiC(1-100) under SiO₂. A carrier on such an atom counts as staying at the defect, but the place given and the model of the images don't follow it there. ", "HSE06": 1.82, "HISS": 2.16, "TASK": 1.5, "r²SCAN": 1.4}, {"member": "1.0 Å into the 4H-SiC from interface 1, 4H-SiC(1-100) under SiO₂ (at Si151, which was bonded to three C and one O)", "note": "In HSE06's charge +3, +2, +1, 0 and −1 a neighbouring C has moved into the vacant site and left its own, which makes another defect. So a level between such a charge and another joins two different defects. In HSE06 these atoms have left their sites in the clean stack, by up to 3.7 Å: in charge +3, +2, 0, −1 and −2, C136, O209 and O210; in charge +1, O209; in charge −3 and −4, Si146 and O209. The energies and levels of such a charge include that rearrangement. In charge +1 and −4 the atoms ended in different forms in HSE06 and r²SCAN, so part of their difference is one of structure. In HSE06's charge −2 the defect's rebonding has left C98 short of a bond, about 5 Å away and 4.6 Å into the 4H-SiC from interface 1, 4H-SiC(1-100) under SiO₂. In HSE06's charge −3 and −4 the defect's rebonding has left C133 short of a bond, about 5 Å away and 2.1 Å into the 4H-SiC from interface 1, 4H-SiC(1-100) under SiO₂. A carrier on such an atom counts as staying at the defect, but the place given and the model of the images don't follow it there. A cell of twice the area moves HSE06's energy of charge +3 by -0.30 eV, −2 by -0.26 eV and −3 by +0.21 eV, so the values aren't converged to better than that.", "HSE06": 1.59, "HISS": 2.03, "TASK": 0.77, "r²SCAN": 1.15}], "agreement": {"margin": 0.05, "HISS against HSE06": {"on_each_member's_sign": {"agree": 5, "disagree": 0}, "on_each_pair's_order": {"agree": 9, "disagree": 0, "too_close_to_tell": 1}, "mean_difference": 0.342, "mean_absolute_difference_as_percent_of_the_mean_size": 18.0, "mean_absolute_difference_in_changes_between_members_as_percent_of_their_mean_size": 24.2}, "TASK against HSE06": {"on_each_member's_sign": {"agree": 5, "disagree": 0}, "on_each_pair's_order": {"agree": 9, "disagree": 0, "too_close_to_tell": 1}, "mean_difference": -0.332, "mean_absolute_difference_as_percent_of_the_mean_size": 17.5, "mean_absolute_difference_in_changes_between_members_as_percent_of_their_mean_size": 122.5}, "r²SCAN against HSE06": {"on_each_member's_sign": {"agree": 5, "disagree": 0}, "on_each_pair's_order": {"agree": 9, "disagree": 0, "too_close_to_tell": 1}, "mean_difference": -0.408, "mean_absolute_difference_as_percent_of_the_mean_size": 21.5, "mean_absolute_difference_in_changes_between_members_as_percent_of_their_mean_size": 12.5}}}, {"quantity": "the level +1/−1, in eV over the valence edge of 4H-SiC", "methods_and_checks": ["Plane-wave PAW DFT, with waves that fade out about a cutoff of 510 eV and end at 561, the one k-point (¼, ¼, ¼) and 0.01 eV of Gaussian smearing. The meta-GGA r²SCAN and the screened hybrid HSE06 each relaxed all the atoms, at a fixed lattice. Each cell is a periodic stack of 200 to 350 atoms or so, and a charge's images are corrected for in a model of layered dielectrics. Each charge has the lowest form that a search found near that site with the charge kept at the defect. Where a level lies outside the stack's gap, one of its charges is only metastable, and may lie several eV over a form that gives its carrier to the bands. A layer's band edges are calculated apart, in the same functional on a k-mesh, and lined up by the potential at its inner atoms. They are the bulk material's, and lack a thin layer's confinement, though a monolayer's are those of the lone sheet. A crystal's have r²SCAN's shift from spin–orbit coupling, which nothing else has, and a glass's lie in the tails of its bands. Against 10 measured levels of dangling bonds at Si and SiC under SiO₂, HSE06 was 0.58 eV off on average (28% of the gap). That failed our check, as it did no better between like cases than predicting no change. On Si its +1/0 levels were on average 0.31 eV too low (28%), and its 0/−1 levels 0.13 eV too high (12%). On SiC those of a C adatom over a second-layer C, which may not be the measured centre, were 2.01 eV too high (62%). On the hollow site, which was tried afterwards, its +1/0 level was 0.43 eV too low (13%), and its 0/−1 level 0.92 eV too high (28%). Against 46 measured levels of main-group defects in bulk crystals, placed in the middle of such stacks' channels, HSE06 gave a value for 43, and was 0.13 eV off on average (7% of the gap). That missed our marks, but beat predicting no change between like cases. Against 24 measured levels of transition metals placed likewise, HSE06 was 0.18 eV off on average (13% of the gap). That passed our check. Against 9 measured levels in insulators, which are less surely assigned, HSE06 gave a value for 7, and was 0.54 eV off on average (8% of the insulator's calculated gap), mostly too low. That missed our marks, but beat predicting no change between like cases. Against 36 measured valence offsets at insulators, HSE06 was 0.73 eV off on average (36% of their size), mostly too low. That missed our marks, but beat predicting no change between like cases. HSE06's isotropic hyperfine couplings were a median of 22% from 9 measured ones. That missed our marks, but beat predicting no change between like cases."], "members": [{"member": "5.5 Å into the 4H-SiC from interface 1, 4H-SiC(1-100) under SiO₂ (at Si92, which was bonded to four C)", "note": "In HSE06's charge +2, +1 and 0 a neighbouring C has moved into the vacant site and left its own, which makes another defect. So a level between such a charge and another joins two different defects.", "HSE06": 2.17, "HISS": 2.32, "TASK": 1.45, "r²SCAN": 1.51}, {"member": "3.7 Å into the 4H-SiC from interface 1, 4H-SiC(1-100) under SiO₂ (at Si118, which was bonded to four C)", "note": "In HSE06's charge +2, +1 and 0 a neighbouring C has moved into the vacant site and left its own, which makes another defect. So a level between such a charge and another joins two different defects.", "HSE06": 2.03, "HISS": 2.17, "TASK": 1.32, "r²SCAN": 1.37}, {"member": "2.8 Å into the 4H-SiC from interface 1, 4H-SiC(1-100) under SiO₂ (at Si121, which was bonded to four C)", "note": "In HSE06's charge +2, +1 and 0 a neighbouring C has moved into the vacant site and left its own, which makes another defect. So a level between such a charge and another joins two different defects.", "HSE06": 2.0, "HISS": 2.12, "TASK": 1.37, "r²SCAN": 1.37}], "agreement": {"margin": 0.05, "HISS against HSE06": {"on_each_member's_sign": {"agree": 3, "disagree": 0}, "on_each_pair's_order": {"agree": 2, "disagree": 0, "too_close_to_tell": 1}, "mean_difference": 0.137, "mean_absolute_difference_as_percent_of_the_mean_size": 6.6, "mean_absolute_difference_in_changes_between_members_as_percent_of_their_mean_size": 17.6}, "TASK against HSE06": {"on_each_member's_sign": {"agree": 3, "disagree": 0}, "on_each_pair's_order": {"agree": 2, "disagree": 0, "too_close_to_tell": 1}, "mean_difference": -0.687, "mean_absolute_difference_as_percent_of_the_mean_size": 33.2, "mean_absolute_difference_in_changes_between_members_as_percent_of_their_mean_size": 52.9}, "r²SCAN against HSE06": {"on_each_member's_sign": {"agree": 3, "disagree": 0}, "on_each_pair's_order": {"agree": 2, "disagree": 0, "too_close_to_tell": 1}, "mean_difference": -0.65, "mean_absolute_difference_as_percent_of_the_mean_size": 31.5, "mean_absolute_difference_in_changes_between_members_as_percent_of_their_mean_size": 17.6}}}, {"quantity": "the level 0/−1, in eV over the valence edge of 4H-SiC", "methods_and_checks": ["Plane-wave PAW DFT, with waves that fade out about a cutoff of 510 eV and end at 561, the one k-point (¼, ¼, ¼) and 0.01 eV of Gaussian smearing. The meta-GGA r²SCAN and the screened hybrid HSE06 each relaxed all the atoms, at a fixed lattice. Each cell is a periodic stack of 200 to 350 atoms or so, and a charge's images are corrected for in a model of layered dielectrics. Each charge has the lowest form that a search found near that site with the charge kept at the defect. Where a level lies outside the stack's gap, one of its charges is only metastable, and may lie several eV over a form that gives its carrier to the bands. A layer's band edges are calculated apart, in the same functional on a k-mesh, and lined up by the potential at its inner atoms. They are the bulk material's, and lack a thin layer's confinement, though a monolayer's are those of the lone sheet. A crystal's have r²SCAN's shift from spin–orbit coupling, which nothing else has, and a glass's lie in the tails of its bands. Against 10 measured levels of dangling bonds at Si and SiC under SiO₂, HSE06 was 0.58 eV off on average (28% of the gap). That failed our check, as it did no better between like cases than predicting no change. On Si its +1/0 levels were on average 0.31 eV too low (28%), and its 0/−1 levels 0.13 eV too high (12%). On SiC those of a C adatom over a second-layer C, which may not be the measured centre, were 2.01 eV too high (62%). On the hollow site, which was tried afterwards, its +1/0 level was 0.43 eV too low (13%), and its 0/−1 level 0.92 eV too high (28%). Against 46 measured levels of main-group defects in bulk crystals, placed in the middle of such stacks' channels, HSE06 gave a value for 43, and was 0.13 eV off on average (7% of the gap). That missed our marks, but beat predicting no change between like cases. Against 24 measured levels of transition metals placed likewise, HSE06 was 0.18 eV off on average (13% of the gap). That passed our check. Against 9 measured levels in insulators, which are less surely assigned, HSE06 gave a value for 7, and was 0.54 eV off on average (8% of the insulator's calculated gap), mostly too low. That missed our marks, but beat predicting no change between like cases. Against 36 measured valence offsets at insulators, HSE06 was 0.73 eV off on average (36% of their size), mostly too low. That missed our marks, but beat predicting no change between like cases. HSE06's isotropic hyperfine couplings were a median of 22% from 9 measured ones. That missed our marks, but beat predicting no change between like cases."], "members": [{"member": "5.5 Å into the 4H-SiC from interface 1, 4H-SiC(1-100) under SiO₂ (at Si92, which was bonded to four C)", "note": "In HSE06's charge +2, +1 and 0 a neighbouring C has moved into the vacant site and left its own, which makes another defect. So a level between such a charge and another joins two different defects.", "HSE06": 2.27, "HISS": 2.27, "TASK": 1.0, "r²SCAN": 1.36}, {"member": "3.7 Å into the 4H-SiC from interface 1, 4H-SiC(1-100) under SiO₂ (at Si118, which was bonded to four C)", "note": "In HSE06's charge +2, +1 and 0 a neighbouring C has moved into the vacant site and left its own, which makes another defect. So a level between such a charge and another joins two different defects.", "HSE06": 2.08, "HISS": 2.05, "TASK": 0.84, "r²SCAN": 1.16}, {"member": "2.8 Å into the 4H-SiC from interface 1, 4H-SiC(1-100) under SiO₂ (at Si121, which was bonded to four C)", "note": "In HSE06 these two charges are never the lowest together. In HSE06's charge +2, +1 and 0 a neighbouring C has moved into the vacant site and left its own, which makes another defect. So a level between such a charge and another joins two different defects.", "HSE06": 1.93, "HISS": 1.85, "TASK": 0.85, "r²SCAN": 1.07}, {"member": "1.9 Å into the 4H-SiC from interface 1, 4H-SiC(1-100) under SiO₂ (at Si131, which was bonded to four C)", "note": "In HSE06 these two charges are never the lowest together. In HSE06's charge +2, +1 and 0 a neighbouring C has moved into the vacant site and left its own, which makes another defect. So a level between such a charge and another joins two different defects. In HSE06's charge +2 and +1 the defect's rebonding has left Si192 short of a bond, about 4 Å away and 0.8 Å into the amorphous SiO₂ from interface 1, 4H-SiC(1-100) under SiO₂. A carrier on such an atom counts as staying at the defect, but the place given and the model of the images don't follow it there. ", "HSE06": 2.64, "HISS": 2.58, "TASK": 1.53, "r²SCAN": 1.79}, {"member": "1.0 Å into the 4H-SiC from interface 1, 4H-SiC(1-100) under SiO₂ (at Si151, which was bonded to three C and one O)", "note": "In HSE06's charge +3, +2, +1, 0 and −1 a neighbouring C has moved into the vacant site and left its own, which makes another defect. So a level between such a charge and another joins two different defects. In HSE06 these atoms have left their sites in the clean stack, by up to 3.7 Å: in charge +3, +2, 0, −1 and −2, C136, O209 and O210; in charge +1, O209; in charge −3 and −4, Si146 and O209. The energies and levels of such a charge include that rearrangement. In charge +1 and −4 the atoms ended in different forms in HSE06 and r²SCAN, so part of their difference is one of structure. In HSE06's charge −2 the defect's rebonding has left C98 short of a bond, about 5 Å away and 4.6 Å into the 4H-SiC from interface 1, 4H-SiC(1-100) under SiO₂. In HSE06's charge −3 and −4 the defect's rebonding has left C133 short of a bond, about 5 Å away and 2.1 Å into the 4H-SiC from interface 1, 4H-SiC(1-100) under SiO₂. A carrier on such an atom counts as staying at the defect, but the place given and the model of the images don't follow it there. A cell of twice the area moves HSE06's energy of charge +3 by -0.30 eV, −2 by -0.26 eV and −3 by +0.21 eV, so the values aren't converged to better than that.", "HSE06": 2.26, "HISS": 2.53, "TASK": 2.0, "r²SCAN": 1.81}], "agreement": {"margin": 0.05, "HISS against HSE06": {"on_each_member's_sign": {"agree": 5, "disagree": 0}, "on_each_pair's_order": {"agree": 8, "disagree": 0, "too_close_to_tell": 2}, "mean_difference": 0.02, "mean_absolute_difference_as_percent_of_the_mean_size": 3.9, "mean_absolute_difference_in_changes_between_members_as_percent_of_their_mean_size": 47.2}, "TASK against HSE06": {"on_each_member's_sign": {"agree": 5, "disagree": 0}, "on_each_pair's_order": {"agree": 7, "disagree": 1, "too_close_to_tell": 2}, "mean_difference": -0.992, "mean_absolute_difference_as_percent_of_the_mean_size": 44.4, "mean_absolute_difference_in_changes_between_members_as_percent_of_their_mean_size": 135.4}, "r²SCAN against HSE06": {"on_each_member's_sign": {"agree": 5, "disagree": 0}, "on_each_pair's_order": {"agree": 8, "disagree": 0, "too_close_to_tell": 2}, "mean_difference": -0.798, "mean_absolute_difference_as_percent_of_the_mean_size": 35.7, "mean_absolute_difference_in_changes_between_members_as_percent_of_their_mean_size": 62.1}}}, {"quantity": "the level −1/−2, in eV over the valence edge of 4H-SiC", "methods_and_checks": ["Plane-wave PAW DFT, with waves that fade out about a cutoff of 510 eV and end at 561, the one k-point (¼, ¼, ¼) and 0.01 eV of Gaussian smearing. The meta-GGA r²SCAN and the screened hybrid HSE06 each relaxed all the atoms, at a fixed lattice. Each cell is a periodic stack of 200 to 350 atoms or so, and a charge's images are corrected for in a model of layered dielectrics. Each charge has the lowest form that a search found near that site with the charge kept at the defect. Where a level lies outside the stack's gap, one of its charges is only metastable, and may lie several eV over a form that gives its carrier to the bands. A layer's band edges are calculated apart, in the same functional on a k-mesh, and lined up by the potential at its inner atoms. They are the bulk material's, and lack a thin layer's confinement, though a monolayer's are those of the lone sheet. A crystal's have r²SCAN's shift from spin–orbit coupling, which nothing else has, and a glass's lie in the tails of its bands. Against 10 measured levels of dangling bonds at Si and SiC under SiO₂, HSE06 was 0.58 eV off on average (28% of the gap). That failed our check, as it did no better between like cases than predicting no change. On Si its +1/0 levels were on average 0.31 eV too low (28%), and its 0/−1 levels 0.13 eV too high (12%). On SiC those of a C adatom over a second-layer C, which may not be the measured centre, were 2.01 eV too high (62%). On the hollow site, which was tried afterwards, its +1/0 level was 0.43 eV too low (13%), and its 0/−1 level 0.92 eV too high (28%). Against 46 measured levels of main-group defects in bulk crystals, placed in the middle of such stacks' channels, HSE06 gave a value for 43, and was 0.13 eV off on average (7% of the gap). That missed our marks, but beat predicting no change between like cases. Against 24 measured levels of transition metals placed likewise, HSE06 was 0.18 eV off on average (13% of the gap). That passed our check. Against 9 measured levels in insulators, which are less surely assigned, HSE06 gave a value for 7, and was 0.54 eV off on average (8% of the insulator's calculated gap), mostly too low. That missed our marks, but beat predicting no change between like cases. Against 36 measured valence offsets at insulators, HSE06 was 0.73 eV off on average (36% of their size), mostly too low. That missed our marks, but beat predicting no change between like cases. HSE06's isotropic hyperfine couplings were a median of 22% from 9 measured ones. That missed our marks, but beat predicting no change between like cases."], "members": [{"member": "5.5 Å into the 4H-SiC from interface 1, 4H-SiC(1-100) under SiO₂ (at Si92, which was bonded to four C)", "note": "In HSE06's charge +2, +1 and 0 a neighbouring C has moved into the vacant site and left its own, which makes another defect. So a level between such a charge and another joins two different defects.", "HSE06": 2.51, "HISS": 2.96, "TASK": 2.06, "r²SCAN": 2.11}, {"member": "3.7 Å into the 4H-SiC from interface 1, 4H-SiC(1-100) under SiO₂ (at Si118, which was bonded to four C)", "note": "In HSE06's charge +2, +1 and 0 a neighbouring C has moved into the vacant site and left its own, which makes another defect. So a level between such a charge and another joins two different defects.", "HSE06": 2.28, "HISS": 2.74, "TASK": 1.83, "r²SCAN": 1.88}, {"member": "2.8 Å into the 4H-SiC from interface 1, 4H-SiC(1-100) under SiO₂ (at Si121, which was bonded to four C)", "note": "In HSE06's charge +2, +1 and 0 a neighbouring C has moved into the vacant site and left its own, which makes another defect. So a level between such a charge and another joins two different defects.", "HSE06": 2.28, "HISS": 2.74, "TASK": 1.87, "r²SCAN": 1.88}, {"member": "1.9 Å into the 4H-SiC from interface 1, 4H-SiC(1-100) under SiO₂ (at Si131, which was bonded to four C)", "note": "In HSE06 these two charges are never the lowest together. In HSE06's charge +2, +1 and 0 a neighbouring C has moved into the vacant site and left its own, which makes another defect. So a level between such a charge and another joins two different defects. In HSE06's charge +2 and +1 the defect's rebonding has left Si192 short of a bond, about 4 Å away and 0.8 Å into the amorphous SiO₂ from interface 1, 4H-SiC(1-100) under SiO₂. A carrier on such an atom counts as staying at the defect, but the place given and the model of the images don't follow it there. ", "HSE06": 2.44, "HISS": 2.89, "TASK": 2.02, "r²SCAN": 2.04}, {"member": "1.0 Å into the 4H-SiC from interface 1, 4H-SiC(1-100) under SiO₂ (at Si151, which was bonded to three C and one O)", "note": "In HSE06 these two charges are never the lowest together. In HSE06's charge +3, +2, +1, 0 and −1 a neighbouring C has moved into the vacant site and left its own, which makes another defect. So a level between such a charge and another joins two different defects. In HSE06 these atoms have left their sites in the clean stack, by up to 3.7 Å: in charge +3, +2, 0, −1 and −2, C136, O209 and O210; in charge +1, O209; in charge −3 and −4, Si146 and O209. The energies and levels of such a charge include that rearrangement. In charge +1 and −4 the atoms ended in different forms in HSE06 and r²SCAN, so part of their difference is one of structure. In HSE06's charge −2 the defect's rebonding has left C98 short of a bond, about 5 Å away and 4.6 Å into the 4H-SiC from interface 1, 4H-SiC(1-100) under SiO₂. In HSE06's charge −3 and −4 the defect's rebonding has left C133 short of a bond, about 5 Å away and 2.1 Å into the 4H-SiC from interface 1, 4H-SiC(1-100) under SiO₂. A carrier on such an atom counts as staying at the defect, but the place given and the model of the images don't follow it there. A cell of twice the area moves HSE06's energy of charge +3 by -0.30 eV, −2 by -0.26 eV and −3 by +0.21 eV, so the values aren't converged to better than that.", "HSE06": 3.73, "HISS": 4.21, "TASK": 3.68, "r²SCAN": 3.38}], "agreement": {"margin": 0.05, "HISS against HSE06": {"on_each_member's_sign": {"agree": 5, "disagree": 0}, "on_each_pair's_order": {"agree": 9, "disagree": 0, "too_close_to_tell": 1}, "mean_difference": 0.46, "mean_absolute_difference_as_percent_of_the_mean_size": 17.4, "mean_absolute_difference_in_changes_between_members_as_percent_of_their_mean_size": 2.2}, "TASK against HSE06": {"on_each_member's_sign": {"agree": 5, "disagree": 0}, "on_each_pair's_order": {"agree": 8, "disagree": 0, "too_close_to_tell": 2}, "mean_difference": -0.356, "mean_absolute_difference_as_percent_of_the_mean_size": 13.4, "mean_absolute_difference_in_changes_between_members_as_percent_of_their_mean_size": 26.8}, "r²SCAN against HSE06": {"on_each_member's_sign": {"agree": 5, "disagree": 0}, "on_each_pair's_order": {"agree": 9, "disagree": 0, "too_close_to_tell": 1}, "mean_difference": -0.39, "mean_absolute_difference_as_percent_of_the_mean_size": 14.7, "mean_absolute_difference_in_changes_between_members_as_percent_of_their_mean_size": 3.2}}}, {"quantity": "the level −2/−3, in eV over the valence edge of 4H-SiC", "methods_and_checks": ["Plane-wave PAW DFT, with waves that fade out about a cutoff of 510 eV and end at 561, the one k-point (¼, ¼, ¼) and 0.01 eV of Gaussian smearing. The meta-GGA r²SCAN and the screened hybrid HSE06 each relaxed all the atoms, at a fixed lattice. Each cell is a periodic stack of 200 to 350 atoms or so, and a charge's images are corrected for in a model of layered dielectrics. Each charge has the lowest form that a search found near that site with the charge kept at the defect. Where a level lies outside the stack's gap, one of its charges is only metastable, and may lie several eV over a form that gives its carrier to the bands. A layer's band edges are calculated apart, in the same functional on a k-mesh, and lined up by the potential at its inner atoms. They are the bulk material's, and lack a thin layer's confinement, though a monolayer's are those of the lone sheet. A crystal's have r²SCAN's shift from spin–orbit coupling, which nothing else has, and a glass's lie in the tails of its bands. Against 10 measured levels of dangling bonds at Si and SiC under SiO₂, HSE06 was 0.58 eV off on average (28% of the gap). That failed our check, as it did no better between like cases than predicting no change. On Si its +1/0 levels were on average 0.31 eV too low (28%), and its 0/−1 levels 0.13 eV too high (12%). On SiC those of a C adatom over a second-layer C, which may not be the measured centre, were 2.01 eV too high (62%). On the hollow site, which was tried afterwards, its +1/0 level was 0.43 eV too low (13%), and its 0/−1 level 0.92 eV too high (28%). Against 46 measured levels of main-group defects in bulk crystals, placed in the middle of such stacks' channels, HSE06 gave a value for 43, and was 0.13 eV off on average (7% of the gap). That missed our marks, but beat predicting no change between like cases. Against 24 measured levels of transition metals placed likewise, HSE06 was 0.18 eV off on average (13% of the gap). That passed our check. Against 9 measured levels in insulators, which are less surely assigned, HSE06 gave a value for 7, and was 0.54 eV off on average (8% of the insulator's calculated gap), mostly too low. That missed our marks, but beat predicting no change between like cases. Against 36 measured valence offsets at insulators, HSE06 was 0.73 eV off on average (36% of their size), mostly too low. That missed our marks, but beat predicting no change between like cases. HSE06's isotropic hyperfine couplings were a median of 22% from 9 measured ones. That missed our marks, but beat predicting no change between like cases."], "members": [{"member": "5.5 Å into the 4H-SiC from interface 1, 4H-SiC(1-100) under SiO₂ (at Si92, which was bonded to four C)", "note": "In HSE06's charge +2, +1 and 0 a neighbouring C has moved into the vacant site and left its own, which makes another defect. So a level between such a charge and another joins two different defects.", "HSE06": 2.92, "HISS": 3.36, "TASK": 2.57, "r²SCAN": 2.55}, {"member": "3.7 Å into the 4H-SiC from interface 1, 4H-SiC(1-100) under SiO₂ (at Si118, which was bonded to four C)", "note": "In HSE06's charge +2, +1 and 0 a neighbouring C has moved into the vacant site and left its own, which makes another defect. So a level between such a charge and another joins two different defects.", "HSE06": 2.86, "HISS": 3.27, "TASK": 2.52, "r²SCAN": 2.5}, {"member": "2.8 Å into the 4H-SiC from interface 1, 4H-SiC(1-100) under SiO₂ (at Si121, which was bonded to four C)", "note": "In HSE06's charge +2, +1 and 0 a neighbouring C has moved into the vacant site and left its own, which makes another defect. So a level between such a charge and another joins two different defects.", "HSE06": 2.89, "HISS": 3.32, "TASK": 2.54, "r²SCAN": 2.53}, {"member": "1.9 Å into the 4H-SiC from interface 1, 4H-SiC(1-100) under SiO₂ (at Si131, which was bonded to four C)", "note": "In HSE06's charge +2, +1 and 0 a neighbouring C has moved into the vacant site and left its own, which makes another defect. So a level between such a charge and another joins two different defects. In HSE06's charge +2 and +1 the defect's rebonding has left Si192 short of a bond, about 4 Å away and 0.8 Å into the amorphous SiO₂ from interface 1, 4H-SiC(1-100) under SiO₂. A carrier on such an atom counts as staying at the defect, but the place given and the model of the images don't follow it there. ", "HSE06": 3.03, "HISS": 3.48, "TASK": 2.69, "r²SCAN": 2.67}, {"member": "1.0 Å into the 4H-SiC from interface 1, 4H-SiC(1-100) under SiO₂ (at Si151, which was bonded to three C and one O)", "note": "In HSE06 these two charges are never the lowest together. In HSE06's charge +3, +2, +1, 0 and −1 a neighbouring C has moved into the vacant site and left its own, which makes another defect. So a level between such a charge and another joins two different defects. In HSE06 these atoms have left their sites in the clean stack, by up to 3.7 Å: in charge +3, +2, 0, −1 and −2, C136, O209 and O210; in charge +1, O209; in charge −3 and −4, Si146 and O209. The energies and levels of such a charge include that rearrangement. In charge +1 and −4 the atoms ended in different forms in HSE06 and r²SCAN, so part of their difference is one of structure. In HSE06's charge −2 the defect's rebonding has left C98 short of a bond, about 5 Å away and 4.6 Å into the 4H-SiC from interface 1, 4H-SiC(1-100) under SiO₂. In HSE06's charge −3 and −4 the defect's rebonding has left C133 short of a bond, about 5 Å away and 2.1 Å into the 4H-SiC from interface 1, 4H-SiC(1-100) under SiO₂. A carrier on such an atom counts as staying at the defect, but the place given and the model of the images don't follow it there. A cell of twice the area moves HSE06's energy of charge +3 by -0.30 eV, −2 by -0.26 eV and −3 by +0.21 eV, so the values aren't converged to better than that.", "HSE06": 3.77, "HISS": 4.08, "TASK": 3.49, "r²SCAN": 3.2}], "agreement": {"margin": 0.05, "HISS against HSE06": {"on_each_member's_sign": {"agree": 5, "disagree": 0}, "on_each_pair's_order": {"agree": 8, "disagree": 0, "too_close_to_tell": 2}, "mean_difference": 0.408, "mean_absolute_difference_as_percent_of_the_mean_size": 13.2, "mean_absolute_difference_in_changes_between_members_as_percent_of_their_mean_size": 15.8}, "TASK against HSE06": {"on_each_member's_sign": {"agree": 5, "disagree": 0}, "on_each_pair's_order": {"agree": 7, "disagree": 0, "too_close_to_tell": 3}, "mean_difference": -0.332, "mean_absolute_difference_as_percent_of_the_mean_size": 10.7, "mean_absolute_difference_in_changes_between_members_as_percent_of_their_mean_size": 7.7}, "r²SCAN against HSE06": {"on_each_member's_sign": {"agree": 5, "disagree": 0}, "on_each_pair's_order": {"agree": 7, "disagree": 0, "too_close_to_tell": 3}, "mean_difference": -0.404, "mean_absolute_difference_as_percent_of_the_mean_size": 13.1, "mean_absolute_difference_in_changes_between_members_as_percent_of_their_mean_size": 21.9}}}, {"quantity": "the level −3/−4, in eV over the valence edge of 4H-SiC", "methods_and_checks": ["Plane-wave PAW DFT, with waves that fade out about a cutoff of 510 eV and end at 561, the one k-point (¼, ¼, ¼) and 0.01 eV of Gaussian smearing. The meta-GGA r²SCAN and the screened hybrid HSE06 each relaxed all the atoms, at a fixed lattice. Each cell is a periodic stack of 200 to 350 atoms or so, and a charge's images are corrected for in a model of layered dielectrics. Each charge has the lowest form that a search found near that site with the charge kept at the defect. Where a level lies outside the stack's gap, one of its charges is only metastable, and may lie several eV over a form that gives its carrier to the bands. A layer's band edges are calculated apart, in the same functional on a k-mesh, and lined up by the potential at its inner atoms. They are the bulk material's, and lack a thin layer's confinement, though a monolayer's are those of the lone sheet. A crystal's have r²SCAN's shift from spin–orbit coupling, which nothing else has, and a glass's lie in the tails of its bands. Against 10 measured levels of dangling bonds at Si and SiC under SiO₂, HSE06 was 0.58 eV off on average (28% of the gap). That failed our check, as it did no better between like cases than predicting no change. On Si its +1/0 levels were on average 0.31 eV too low (28%), and its 0/−1 levels 0.13 eV too high (12%). On SiC those of a C adatom over a second-layer C, which may not be the measured centre, were 2.01 eV too high (62%). On the hollow site, which was tried afterwards, its +1/0 level was 0.43 eV too low (13%), and its 0/−1 level 0.92 eV too high (28%). Against 46 measured levels of main-group defects in bulk crystals, placed in the middle of such stacks' channels, HSE06 gave a value for 43, and was 0.13 eV off on average (7% of the gap). That missed our marks, but beat predicting no change between like cases. Against 24 measured levels of transition metals placed likewise, HSE06 was 0.18 eV off on average (13% of the gap). That passed our check. Against 9 measured levels in insulators, which are less surely assigned, HSE06 gave a value for 7, and was 0.54 eV off on average (8% of the insulator's calculated gap), mostly too low. That missed our marks, but beat predicting no change between like cases. Against 36 measured valence offsets at insulators, HSE06 was 0.73 eV off on average (36% of their size), mostly too low. That missed our marks, but beat predicting no change between like cases. HSE06's isotropic hyperfine couplings were a median of 22% from 9 measured ones. That missed our marks, but beat predicting no change between like cases."], "members": [{"member": "5.5 Å into the 4H-SiC from interface 1, 4H-SiC(1-100) under SiO₂ (at Si92, which was bonded to four C)", "note": "In HSE06's charge +2, +1 and 0 a neighbouring C has moved into the vacant site and left its own, which makes another defect. So a level between such a charge and another joins two different defects.", "HSE06": 3.37, "HISS": 3.86, "TASK": 3.02, "r²SCAN": 2.99}, {"member": "3.7 Å into the 4H-SiC from interface 1, 4H-SiC(1-100) under SiO₂ (at Si118, which was bonded to four C)", "note": "In HSE06's charge +2, +1 and 0 a neighbouring C has moved into the vacant site and left its own, which makes another defect. So a level between such a charge and another joins two different defects.", "HSE06": 3.31, "HISS": 3.79, "TASK": 2.98, "r²SCAN": 2.94}, {"member": "2.8 Å into the 4H-SiC from interface 1, 4H-SiC(1-100) under SiO₂ (at Si121, which was bonded to four C)", "note": "In HSE06's charge +2, +1 and 0 a neighbouring C has moved into the vacant site and left its own, which makes another defect. So a level between such a charge and another joins two different defects.", "HSE06": 3.52, "HISS": 4.03, "TASK": 3.2, "r²SCAN": 3.13}, {"member": "1.9 Å into the 4H-SiC from interface 1, 4H-SiC(1-100) under SiO₂ (at Si131, which was bonded to four C)", "note": "In HSE06's charge +2, +1 and 0 a neighbouring C has moved into the vacant site and left its own, which makes another defect. So a level between such a charge and another joins two different defects. In HSE06's charge +2 and +1 the defect's rebonding has left Si192 short of a bond, about 4 Å away and 0.8 Å into the amorphous SiO₂ from interface 1, 4H-SiC(1-100) under SiO₂. A carrier on such an atom counts as staying at the defect, but the place given and the model of the images don't follow it there. ", "HSE06": 3.66, "HISS": 4.17, "TASK": 3.33, "r²SCAN": 3.27}, {"member": "1.0 Å into the 4H-SiC from interface 1, 4H-SiC(1-100) under SiO₂ (at Si151, which was bonded to three C and one O)", "note": "In HSE06 these two charges are never the lowest together. In HSE06's charge +3, +2, +1, 0 and −1 a neighbouring C has moved into the vacant site and left its own, which makes another defect. So a level between such a charge and another joins two different defects. In HSE06 these atoms have left their sites in the clean stack, by up to 3.7 Å: in charge +3, +2, 0, −1 and −2, C136, O209 and O210; in charge +1, O209; in charge −3 and −4, Si146 and O209. The energies and levels of such a charge include that rearrangement. In charge +1 and −4 the atoms ended in different forms in HSE06 and r²SCAN, so part of their difference is one of structure. In HSE06's charge −2 the defect's rebonding has left C98 short of a bond, about 5 Å away and 4.6 Å into the 4H-SiC from interface 1, 4H-SiC(1-100) under SiO₂. In HSE06's charge −3 and −4 the defect's rebonding has left C133 short of a bond, about 5 Å away and 2.1 Å into the 4H-SiC from interface 1, 4H-SiC(1-100) under SiO₂. A carrier on such an atom counts as staying at the defect, but the place given and the model of the images don't follow it there. A cell of twice the area moves HSE06's energy of charge +3 by -0.30 eV, −2 by -0.26 eV and −3 by +0.21 eV, so the values aren't converged to better than that.", "HSE06": 3.48, "HISS": 3.85, "TASK": 3.19, "r²SCAN": 3.07}], "agreement": {"margin": 0.05, "HISS against HSE06": {"on_each_member's_sign": {"agree": 5, "disagree": 0}, "on_each_pair's_order": {"agree": 8, "disagree": 0, "too_close_to_tell": 2}, "mean_difference": 0.472, "mean_absolute_difference_as_percent_of_the_mean_size": 13.6, "mean_absolute_difference_in_changes_between_members_as_percent_of_their_mean_size": 36.5}, "TASK against HSE06": {"on_each_member's_sign": {"agree": 5, "disagree": 0}, "on_each_pair's_order": {"agree": 8, "disagree": 0, "too_close_to_tell": 2}, "mean_difference": -0.324, "mean_absolute_difference_as_percent_of_the_mean_size": 9.3, "mean_absolute_difference_in_changes_between_members_as_percent_of_their_mean_size": 15.3}, "r²SCAN against HSE06": {"on_each_member's_sign": {"agree": 5, "disagree": 0}, "on_each_pair's_order": {"agree": 8, "disagree": 0, "too_close_to_tell": 2}, "mean_difference": -0.388, "mean_absolute_difference_as_percent_of_the_mean_size": 11.2, "mean_absolute_difference_in_changes_between_members_as_percent_of_their_mean_size": 10.6}}}, {"quantity": "the formation energy of charge +2, in eV, with atoms exchanged with their elements and the Fermi level at the valence edge of 4H-SiC", "methods_and_checks": ["Plane-wave PAW DFT, with waves that fade out about a cutoff of 510 eV and end at 561, the one k-point (¼, ¼, ¼) and 0.01 eV of Gaussian smearing. The meta-GGA r²SCAN and the screened hybrid HSE06 each relaxed all the atoms, at a fixed lattice. Each cell is a periodic stack of 200 to 350 atoms or so, and a charge's images are corrected for in a model of layered dielectrics. Each charge has the lowest form that a search found near that site with the charge kept at the defect. Where a level lies outside the stack's gap, one of its charges is only metastable, and may lie several eV over a form that gives its carrier to the bands. A layer's band edges are calculated apart, in the same functional on a k-mesh, and lined up by the potential at its inner atoms. They are the bulk material's, and lack a thin layer's confinement, though a monolayer's are those of the lone sheet. A crystal's have r²SCAN's shift from spin–orbit coupling, which nothing else has, and a glass's lie in the tails of its bands. Against 10 measured levels of dangling bonds at Si and SiC under SiO₂, HSE06 was 0.58 eV off on average (28% of the gap). That failed our check, as it did no better between like cases than predicting no change. On Si its +1/0 levels were on average 0.31 eV too low (28%), and its 0/−1 levels 0.13 eV too high (12%). On SiC those of a C adatom over a second-layer C, which may not be the measured centre, were 2.01 eV too high (62%). On the hollow site, which was tried afterwards, its +1/0 level was 0.43 eV too low (13%), and its 0/−1 level 0.92 eV too high (28%). Against 46 measured levels of main-group defects in bulk crystals, placed in the middle of such stacks' channels, HSE06 gave a value for 43, and was 0.13 eV off on average (7% of the gap). That missed our marks, but beat predicting no change between like cases. Against 24 measured levels of transition metals placed likewise, HSE06 was 0.18 eV off on average (13% of the gap). That passed our check. Against 9 measured levels in insulators, which are less surely assigned, HSE06 gave a value for 7, and was 0.54 eV off on average (8% of the insulator's calculated gap), mostly too low. That missed our marks, but beat predicting no change between like cases. Against 36 measured valence offsets at insulators, HSE06 was 0.73 eV off on average (36% of their size), mostly too low. That missed our marks, but beat predicting no change between like cases. HSE06's isotropic hyperfine couplings were a median of 22% from 9 measured ones. That missed our marks, but beat predicting no change between like cases."], "members": [{"member": "5.5 Å into the 4H-SiC from interface 1, 4H-SiC(1-100) under SiO₂ (at Si92, which was bonded to four C)", "note": "In HSE06's charge +2, +1 and 0 a neighbouring C has moved into the vacant site and left its own, which makes another defect. So a level between such a charge and another joins two different defects.", "HSE06": 3.91, "HISS": 3.94, "r²SCAN": 4.66}, {"member": "3.7 Å into the 4H-SiC from interface 1, 4H-SiC(1-100) under SiO₂ (at Si118, which was bonded to four C)", "note": "In HSE06's charge +2, +1 and 0 a neighbouring C has moved into the vacant site and left its own, which makes another defect. So a level between such a charge and another joins two different defects.", "HSE06": 4.21, "HISS": 4.28, "r²SCAN": 4.95}, {"member": "2.8 Å into the 4H-SiC from interface 1, 4H-SiC(1-100) under SiO₂ (at Si121, which was bonded to four C)", "note": "In HSE06's charge +2, +1 and 0 a neighbouring C has moved into the vacant site and left its own, which makes another defect. So a level between such a charge and another joins two different defects.", "HSE06": 4.27, "HISS": 4.35, "r²SCAN": 4.98}, {"member": "1.9 Å into the 4H-SiC from interface 1, 4H-SiC(1-100) under SiO₂ (at Si131, which was bonded to four C)", "note": "In HSE06's charge +2, +1 and 0 a neighbouring C has moved into the vacant site and left its own, which makes another defect. So a level between such a charge and another joins two different defects. In HSE06's charge +2 and +1 the defect's rebonding has left Si192 short of a bond, about 4 Å away and 0.8 Å into the amorphous SiO₂ from interface 1, 4H-SiC(1-100) under SiO₂. A carrier on such an atom counts as staying at the defect, but the place given and the model of the images don't follow it there. ", "HSE06": 3.78, "HISS": 3.82, "r²SCAN": 4.53}, {"member": "1.0 Å into the 4H-SiC from interface 1, 4H-SiC(1-100) under SiO₂ (at Si151, which was bonded to three C and one O)", "note": "In HSE06's charge +3, +2, +1, 0 and −1 a neighbouring C has moved into the vacant site and left its own, which makes another defect. So a level between such a charge and another joins two different defects. In HSE06 these atoms have left their sites in the clean stack, by up to 3.7 Å: in charge +3, +2, 0, −1 and −2, C136, O209 and O210; in charge +1, O209; in charge −3 and −4, Si146 and O209. The energies and levels of such a charge include that rearrangement. In charge +1 and −4 the atoms ended in different forms in HSE06 and r²SCAN, so part of their difference is one of structure. In HSE06's charge −2 the defect's rebonding has left C98 short of a bond, about 5 Å away and 4.6 Å into the 4H-SiC from interface 1, 4H-SiC(1-100) under SiO₂. In HSE06's charge −3 and −4 the defect's rebonding has left C133 short of a bond, about 5 Å away and 2.1 Å into the 4H-SiC from interface 1, 4H-SiC(1-100) under SiO₂. A carrier on such an atom counts as staying at the defect, but the place given and the model of the images don't follow it there. A cell of twice the area moves HSE06's energy of charge +3 by -0.30 eV, −2 by -0.26 eV and −3 by +0.21 eV, so the values aren't converged to better than that.", "HSE06": 3.26, "HISS": 3.19, "r²SCAN": 3.71}], "agreement": {"margin": 0.05, "all methods": {"on_each_member's_sign": {"agree": 5, "disagree": 0}, "on_each_pair's_order": {"agree": 9, "disagree": 0, "too_close_to_tell": 1}}, "HISS against HSE06": {"on_each_member's_sign": {"agree": 5, "disagree": 0}, "on_each_pair's_order": {"agree": 10, "disagree": 0}, "mean_difference": 0.03, "mean_absolute_difference_as_percent_of_the_mean_size": 1.5, "mean_absolute_difference_in_changes_between_members_as_percent_of_their_mean_size": 13.9}, "r²SCAN against HSE06": {"on_each_member's_sign": {"agree": 5, "disagree": 0}, "on_each_pair's_order": {"agree": 9, "disagree": 0, "too_close_to_tell": 1}, "mean_difference": 0.68, "mean_absolute_difference_as_percent_of_the_mean_size": 17.5, "mean_absolute_difference_in_changes_between_members_as_percent_of_their_mean_size": 26.1}}}, {"quantity": "the formation energy of charge +1, in eV, with atoms exchanged with their elements and the Fermi level at the valence edge of 4H-SiC", "methods_and_checks": ["Plane-wave PAW DFT, with waves that fade out about a cutoff of 510 eV and end at 561, the one k-point (¼, ¼, ¼) and 0.01 eV of Gaussian smearing. The meta-GGA r²SCAN and the screened hybrid HSE06 each relaxed all the atoms, at a fixed lattice. Each cell is a periodic stack of 200 to 350 atoms or so, and a charge's images are corrected for in a model of layered dielectrics. Each charge has the lowest form that a search found near that site with the charge kept at the defect. Where a level lies outside the stack's gap, one of its charges is only metastable, and may lie several eV over a form that gives its carrier to the bands. A layer's band edges are calculated apart, in the same functional on a k-mesh, and lined up by the potential at its inner atoms. They are the bulk material's, and lack a thin layer's confinement, though a monolayer's are those of the lone sheet. A crystal's have r²SCAN's shift from spin–orbit coupling, which nothing else has, and a glass's lie in the tails of its bands. Against 10 measured levels of dangling bonds at Si and SiC under SiO₂, HSE06 was 0.58 eV off on average (28% of the gap). That failed our check, as it did no better between like cases than predicting no change. On Si its +1/0 levels were on average 0.31 eV too low (28%), and its 0/−1 levels 0.13 eV too high (12%). On SiC those of a C adatom over a second-layer C, which may not be the measured centre, were 2.01 eV too high (62%). On the hollow site, which was tried afterwards, its +1/0 level was 0.43 eV too low (13%), and its 0/−1 level 0.92 eV too high (28%). Against 46 measured levels of main-group defects in bulk crystals, placed in the middle of such stacks' channels, HSE06 gave a value for 43, and was 0.13 eV off on average (7% of the gap). That missed our marks, but beat predicting no change between like cases. Against 24 measured levels of transition metals placed likewise, HSE06 was 0.18 eV off on average (13% of the gap). That passed our check. Against 9 measured levels in insulators, which are less surely assigned, HSE06 gave a value for 7, and was 0.54 eV off on average (8% of the insulator's calculated gap), mostly too low. That missed our marks, but beat predicting no change between like cases. Against 36 measured valence offsets at insulators, HSE06 was 0.73 eV off on average (36% of their size), mostly too low. That missed our marks, but beat predicting no change between like cases. HSE06's isotropic hyperfine couplings were a median of 22% from 9 measured ones. That missed our marks, but beat predicting no change between like cases."], "members": [{"member": "5.5 Å into the 4H-SiC from interface 1, 4H-SiC(1-100) under SiO₂ (at Si92, which was bonded to four C)", "note": "In HSE06's charge +2, +1 and 0 a neighbouring C has moved into the vacant site and left its own, which makes another defect. So a level between such a charge and another joins two different defects.", "HSE06": 5.17, "HISS": 5.39, "r²SCAN": 5.55}, {"member": "3.7 Å into the 4H-SiC from interface 1, 4H-SiC(1-100) under SiO₂ (at Si118, which was bonded to four C)", "note": "In HSE06's charge +2, +1 and 0 a neighbouring C has moved into the vacant site and left its own, which makes another defect. So a level between such a charge and another joins two different defects.", "HSE06": 5.41, "HISS": 5.64, "r²SCAN": 5.77}, {"member": "2.8 Å into the 4H-SiC from interface 1, 4H-SiC(1-100) under SiO₂ (at Si121, which was bonded to four C)", "note": "In HSE06's charge +2, +1 and 0 a neighbouring C has moved into the vacant site and left its own, which makes another defect. So a level between such a charge and another joins two different defects.", "HSE06": 5.43, "HISS": 5.67, "r²SCAN": 5.76}, {"member": "1.9 Å into the 4H-SiC from interface 1, 4H-SiC(1-100) under SiO₂ (at Si131, which was bonded to four C)", "note": "In HSE06's charge +2, +1 and 0 a neighbouring C has moved into the vacant site and left its own, which makes another defect. So a level between such a charge and another joins two different defects. In HSE06's charge +2 and +1 the defect's rebonding has left Si192 short of a bond, about 4 Å away and 0.8 Å into the amorphous SiO₂ from interface 1, 4H-SiC(1-100) under SiO₂. A carrier on such an atom counts as staying at the defect, but the place given and the model of the images don't follow it there. ", "HSE06": 4.87, "HISS": 5.11, "r²SCAN": 5.21}, {"member": "1.0 Å into the 4H-SiC from interface 1, 4H-SiC(1-100) under SiO₂ (at Si151, which was bonded to three C and one O)", "note": "In HSE06's charge +3, +2, +1, 0 and −1 a neighbouring C has moved into the vacant site and left its own, which makes another defect. So a level between such a charge and another joins two different defects. In HSE06 these atoms have left their sites in the clean stack, by up to 3.7 Å: in charge +3, +2, 0, −1 and −2, C136, O209 and O210; in charge +1, O209; in charge −3 and −4, Si146 and O209. The energies and levels of such a charge include that rearrangement. In charge +1 and −4 the atoms ended in different forms in HSE06 and r²SCAN, so part of their difference is one of structure. In HSE06's charge −2 the defect's rebonding has left C98 short of a bond, about 5 Å away and 4.6 Å into the 4H-SiC from interface 1, 4H-SiC(1-100) under SiO₂. In HSE06's charge −3 and −4 the defect's rebonding has left C133 short of a bond, about 5 Å away and 2.1 Å into the 4H-SiC from interface 1, 4H-SiC(1-100) under SiO₂. A carrier on such an atom counts as staying at the defect, but the place given and the model of the images don't follow it there. A cell of twice the area moves HSE06's energy of charge +3 by -0.30 eV, −2 by -0.26 eV and −3 by +0.21 eV, so the values aren't converged to better than that.", "HSE06": 4.15, "HISS": 4.25, "r²SCAN": 4.37}], "agreement": {"margin": 0.05, "all methods": {"on_each_member's_sign": {"agree": 5, "disagree": 0}, "on_each_pair's_order": {"agree": 9, "disagree": 0, "too_close_to_tell": 1}}, "HISS against HSE06": {"on_each_member's_sign": {"agree": 5, "disagree": 0}, "on_each_pair's_order": {"agree": 9, "disagree": 0, "too_close_to_tell": 1}, "mean_difference": 0.206, "mean_absolute_difference_as_percent_of_the_mean_size": 4.1, "mean_absolute_difference_in_changes_between_members_as_percent_of_their_mean_size": 9.7}, "r²SCAN against HSE06": {"on_each_member's_sign": {"agree": 5, "disagree": 0}, "on_each_pair's_order": {"agree": 9, "disagree": 0, "too_close_to_tell": 1}, "mean_difference": 0.326, "mean_absolute_difference_as_percent_of_the_mean_size": 6.5, "mean_absolute_difference_in_changes_between_members_as_percent_of_their_mean_size": 11.3}}}, {"quantity": "the formation energy of charge 0, in eV, with atoms exchanged with their elements", "methods_and_checks": ["Plane-wave PAW DFT, with waves that fade out about a cutoff of 510 eV and end at 561, the one k-point (¼, ¼, ¼) and 0.01 eV of Gaussian smearing. The meta-GGA r²SCAN and the screened hybrid HSE06 each relaxed all the atoms, at a fixed lattice. Each cell is a periodic stack of 200 to 350 atoms or so, and a charge's images are corrected for in a model of layered dielectrics. Each charge has the lowest form that a search found near that site with the charge kept at the defect. Where a level lies outside the stack's gap, one of its charges is only metastable, and may lie several eV over a form that gives its carrier to the bands. A layer's band edges are calculated apart, in the same functional on a k-mesh, and lined up by the potential at its inner atoms. They are the bulk material's, and lack a thin layer's confinement, though a monolayer's are those of the lone sheet. A crystal's have r²SCAN's shift from spin–orbit coupling, which nothing else has, and a glass's lie in the tails of its bands. Against 10 measured levels of dangling bonds at Si and SiC under SiO₂, HSE06 was 0.58 eV off on average (28% of the gap). That failed our check, as it did no better between like cases than predicting no change. On Si its +1/0 levels were on average 0.31 eV too low (28%), and its 0/−1 levels 0.13 eV too high (12%). On SiC those of a C adatom over a second-layer C, which may not be the measured centre, were 2.01 eV too high (62%). On the hollow site, which was tried afterwards, its +1/0 level was 0.43 eV too low (13%), and its 0/−1 level 0.92 eV too high (28%). Against 46 measured levels of main-group defects in bulk crystals, placed in the middle of such stacks' channels, HSE06 gave a value for 43, and was 0.13 eV off on average (7% of the gap). That missed our marks, but beat predicting no change between like cases. Against 24 measured levels of transition metals placed likewise, HSE06 was 0.18 eV off on average (13% of the gap). That passed our check. Against 9 measured levels in insulators, which are less surely assigned, HSE06 gave a value for 7, and was 0.54 eV off on average (8% of the insulator's calculated gap), mostly too low. That missed our marks, but beat predicting no change between like cases. Against 36 measured valence offsets at insulators, HSE06 was 0.73 eV off on average (36% of their size), mostly too low. That missed our marks, but beat predicting no change between like cases. HSE06's isotropic hyperfine couplings were a median of 22% from 9 measured ones. That missed our marks, but beat predicting no change between like cases."], "members": [{"member": "5.5 Å into the 4H-SiC from interface 1, 4H-SiC(1-100) under SiO₂ (at Si92, which was bonded to four C)", "note": "In HSE06's charge +2, +1 and 0 a neighbouring C has moved into the vacant site and left its own, which makes another defect. So a level between such a charge and another joins two different defects.", "HSE06": 7.24, "HISS": 7.76, "r²SCAN": 7.22}, {"member": "3.7 Å into the 4H-SiC from interface 1, 4H-SiC(1-100) under SiO₂ (at Si118, which was bonded to four C)", "note": "In HSE06's charge +2, +1 and 0 a neighbouring C has moved into the vacant site and left its own, which makes another defect. So a level between such a charge and another joins two different defects.", "HSE06": 7.38, "HISS": 7.92, "r²SCAN": 7.36}, {"member": "2.8 Å into the 4H-SiC from interface 1, 4H-SiC(1-100) under SiO₂ (at Si121, which was bonded to four C)", "note": "In HSE06's charge +2, +1 and 0 a neighbouring C has moved into the vacant site and left its own, which makes another defect. So a level between such a charge and another joins two different defects.", "HSE06": 7.49, "HISS": 8.05, "r²SCAN": 7.43}, {"member": "1.9 Å into the 4H-SiC from interface 1, 4H-SiC(1-100) under SiO₂ (at Si131, which was bonded to four C)", "note": "In HSE06's charge +2, +1 and 0 a neighbouring C has moved into the vacant site and left its own, which makes another defect. So a level between such a charge and another joins two different defects. In HSE06's charge +2 and +1 the defect's rebonding has left Si192 short of a bond, about 4 Å away and 0.8 Å into the amorphous SiO₂ from interface 1, 4H-SiC(1-100) under SiO₂. A carrier on such an atom counts as staying at the defect, but the place given and the model of the images don't follow it there. ", "HSE06": 6.69, "HISS": 7.28, "r²SCAN": 6.61}, {"member": "1.0 Å into the 4H-SiC from interface 1, 4H-SiC(1-100) under SiO₂ (at Si151, which was bonded to three C and one O)", "note": "In HSE06's charge +3, +2, +1, 0 and −1 a neighbouring C has moved into the vacant site and left its own, which makes another defect. So a level between such a charge and another joins two different defects. In HSE06 these atoms have left their sites in the clean stack, by up to 3.7 Å: in charge +3, +2, 0, −1 and −2, C136, O209 and O210; in charge +1, O209; in charge −3 and −4, Si146 and O209. The energies and levels of such a charge include that rearrangement. In charge +1 and −4 the atoms ended in different forms in HSE06 and r²SCAN, so part of their difference is one of structure. In HSE06's charge −2 the defect's rebonding has left C98 short of a bond, about 5 Å away and 4.6 Å into the 4H-SiC from interface 1, 4H-SiC(1-100) under SiO₂. In HSE06's charge −3 and −4 the defect's rebonding has left C133 short of a bond, about 5 Å away and 2.1 Å into the 4H-SiC from interface 1, 4H-SiC(1-100) under SiO₂. A carrier on such an atom counts as staying at the defect, but the place given and the model of the images don't follow it there. A cell of twice the area moves HSE06's energy of charge +3 by -0.30 eV, −2 by -0.26 eV and −3 by +0.21 eV, so the values aren't converged to better than that.", "HSE06": 5.74, "HISS": 6.28, "r²SCAN": 5.52}], "agreement": {"margin": 0.05, "all methods": {"on_each_member's_sign": {"agree": 5, "disagree": 0}, "on_each_pair's_order": {"agree": 10, "disagree": 0}}, "HISS against HSE06": {"on_each_member's_sign": {"agree": 5, "disagree": 0}, "on_each_pair's_order": {"agree": 10, "disagree": 0}, "mean_difference": 0.55, "mean_absolute_difference_as_percent_of_the_mean_size": 8.0, "mean_absolute_difference_in_changes_between_members_as_percent_of_their_mean_size": 3.8}, "r²SCAN against HSE06": {"on_each_member's_sign": {"agree": 5, "disagree": 0}, "on_each_pair's_order": {"agree": 10, "disagree": 0}, "mean_difference": -0.08, "mean_absolute_difference_as_percent_of_the_mean_size": 1.2, "mean_absolute_difference_in_changes_between_members_as_percent_of_their_mean_size": 11.0}}}, {"quantity": "the formation energy of charge −1, in eV, with atoms exchanged with their elements and the Fermi level at the valence edge of 4H-SiC", "methods_and_checks": ["Plane-wave PAW DFT, with waves that fade out about a cutoff of 510 eV and end at 561, the one k-point (¼, ¼, ¼) and 0.01 eV of Gaussian smearing. The meta-GGA r²SCAN and the screened hybrid HSE06 each relaxed all the atoms, at a fixed lattice. Each cell is a periodic stack of 200 to 350 atoms or so, and a charge's images are corrected for in a model of layered dielectrics. Each charge has the lowest form that a search found near that site with the charge kept at the defect. Where a level lies outside the stack's gap, one of its charges is only metastable, and may lie several eV over a form that gives its carrier to the bands. A layer's band edges are calculated apart, in the same functional on a k-mesh, and lined up by the potential at its inner atoms. They are the bulk material's, and lack a thin layer's confinement, though a monolayer's are those of the lone sheet. A crystal's have r²SCAN's shift from spin–orbit coupling, which nothing else has, and a glass's lie in the tails of its bands. Against 10 measured levels of dangling bonds at Si and SiC under SiO₂, HSE06 was 0.58 eV off on average (28% of the gap). That failed our check, as it did no better between like cases than predicting no change. On Si its +1/0 levels were on average 0.31 eV too low (28%), and its 0/−1 levels 0.13 eV too high (12%). On SiC those of a C adatom over a second-layer C, which may not be the measured centre, were 2.01 eV too high (62%). On the hollow site, which was tried afterwards, its +1/0 level was 0.43 eV too low (13%), and its 0/−1 level 0.92 eV too high (28%). Against 46 measured levels of main-group defects in bulk crystals, placed in the middle of such stacks' channels, HSE06 gave a value for 43, and was 0.13 eV off on average (7% of the gap). That missed our marks, but beat predicting no change between like cases. Against 24 measured levels of transition metals placed likewise, HSE06 was 0.18 eV off on average (13% of the gap). That passed our check. Against 9 measured levels in insulators, which are less surely assigned, HSE06 gave a value for 7, and was 0.54 eV off on average (8% of the insulator's calculated gap), mostly too low. That missed our marks, but beat predicting no change between like cases. Against 36 measured valence offsets at insulators, HSE06 was 0.73 eV off on average (36% of their size), mostly too low. That missed our marks, but beat predicting no change between like cases. HSE06's isotropic hyperfine couplings were a median of 22% from 9 measured ones. That missed our marks, but beat predicting no change between like cases."], "members": [{"member": "5.5 Å into the 4H-SiC from interface 1, 4H-SiC(1-100) under SiO₂ (at Si92, which was bonded to four C)", "note": "In HSE06's charge +2, +1 and 0 a neighbouring C has moved into the vacant site and left its own, which makes another defect. So a level between such a charge and another joins two different defects.", "HSE06": 9.51, "HISS": 10.03, "r²SCAN": 8.57}, {"member": "3.7 Å into the 4H-SiC from interface 1, 4H-SiC(1-100) under SiO₂ (at Si118, which was bonded to four C)", "note": "In HSE06's charge +2, +1 and 0 a neighbouring C has moved into the vacant site and left its own, which makes another defect. So a level between such a charge and another joins two different defects.", "HSE06": 9.46, "HISS": 9.97, "r²SCAN": 8.51}, {"member": "2.8 Å into the 4H-SiC from interface 1, 4H-SiC(1-100) under SiO₂ (at Si121, which was bonded to four C)", "note": "In HSE06's charge +2, +1 and 0 a neighbouring C has moved into the vacant site and left its own, which makes another defect. So a level between such a charge and another joins two different defects.", "HSE06": 9.42, "HISS": 9.91, "r²SCAN": 8.5}, {"member": "1.9 Å into the 4H-SiC from interface 1, 4H-SiC(1-100) under SiO₂ (at Si131, which was bonded to four C)", "note": "In HSE06's charge +2, +1 and 0 a neighbouring C has moved into the vacant site and left its own, which makes another defect. So a level between such a charge and another joins two different defects. In HSE06's charge +2 and +1 the defect's rebonding has left Si192 short of a bond, about 4 Å away and 0.8 Å into the amorphous SiO₂ from interface 1, 4H-SiC(1-100) under SiO₂. A carrier on such an atom counts as staying at the defect, but the place given and the model of the images don't follow it there. ", "HSE06": 9.33, "HISS": 9.85, "r²SCAN": 8.4}, {"member": "1.0 Å into the 4H-SiC from interface 1, 4H-SiC(1-100) under SiO₂ (at Si151, which was bonded to three C and one O)", "note": "In HSE06's charge +3, +2, +1, 0 and −1 a neighbouring C has moved into the vacant site and left its own, which makes another defect. So a level between such a charge and another joins two different defects. In HSE06 these atoms have left their sites in the clean stack, by up to 3.7 Å: in charge +3, +2, 0, −1 and −2, C136, O209 and O210; in charge +1, O209; in charge −3 and −4, Si146 and O209. The energies and levels of such a charge include that rearrangement. In charge +1 and −4 the atoms ended in different forms in HSE06 and r²SCAN, so part of their difference is one of structure. In HSE06's charge −2 the defect's rebonding has left C98 short of a bond, about 5 Å away and 4.6 Å into the 4H-SiC from interface 1, 4H-SiC(1-100) under SiO₂. In HSE06's charge −3 and −4 the defect's rebonding has left C133 short of a bond, about 5 Å away and 2.1 Å into the 4H-SiC from interface 1, 4H-SiC(1-100) under SiO₂. A carrier on such an atom counts as staying at the defect, but the place given and the model of the images don't follow it there. A cell of twice the area moves HSE06's energy of charge +3 by -0.30 eV, −2 by -0.26 eV and −3 by +0.21 eV, so the values aren't converged to better than that.", "HSE06": 8.0, "HISS": 8.82, "r²SCAN": 7.33}], "agreement": {"margin": 0.05, "all methods": {"on_each_member's_sign": {"agree": 5, "disagree": 0}, "on_each_pair's_order": {"agree": 8, "disagree": 0, "too_close_to_tell": 2}}, "HISS against HSE06": {"on_each_member's_sign": {"agree": 5, "disagree": 0}, "on_each_pair's_order": {"agree": 8, "disagree": 0, "too_close_to_tell": 2}, "mean_difference": 0.572, "mean_absolute_difference_as_percent_of_the_mean_size": 6.3, "mean_absolute_difference_in_changes_between_members_as_percent_of_their_mean_size": 21.3}, "r²SCAN against HSE06": {"on_each_member's_sign": {"agree": 5, "disagree": 0}, "on_each_pair's_order": {"agree": 8, "disagree": 0, "too_close_to_tell": 2}, "mean_difference": -0.882, "mean_absolute_difference_as_percent_of_the_mean_size": 9.6, "mean_absolute_difference_in_changes_between_members_as_percent_of_their_mean_size": 18.4}}}, {"quantity": "the formation energy of charge −2, in eV, with atoms exchanged with their elements and the Fermi level at the valence edge of 4H-SiC", "methods_and_checks": ["Plane-wave PAW DFT, with waves that fade out about a cutoff of 510 eV and end at 561, the one k-point (¼, ¼, ¼) and 0.01 eV of Gaussian smearing. The meta-GGA r²SCAN and the screened hybrid HSE06 each relaxed all the atoms, at a fixed lattice. Each cell is a periodic stack of 200 to 350 atoms or so, and a charge's images are corrected for in a model of layered dielectrics. Each charge has the lowest form that a search found near that site with the charge kept at the defect. Where a level lies outside the stack's gap, one of its charges is only metastable, and may lie several eV over a form that gives its carrier to the bands. A layer's band edges are calculated apart, in the same functional on a k-mesh, and lined up by the potential at its inner atoms. They are the bulk material's, and lack a thin layer's confinement, though a monolayer's are those of the lone sheet. A crystal's have r²SCAN's shift from spin–orbit coupling, which nothing else has, and a glass's lie in the tails of its bands. Against 10 measured levels of dangling bonds at Si and SiC under SiO₂, HSE06 was 0.58 eV off on average (28% of the gap). That failed our check, as it did no better between like cases than predicting no change. On Si its +1/0 levels were on average 0.31 eV too low (28%), and its 0/−1 levels 0.13 eV too high (12%). On SiC those of a C adatom over a second-layer C, which may not be the measured centre, were 2.01 eV too high (62%). On the hollow site, which was tried afterwards, its +1/0 level was 0.43 eV too low (13%), and its 0/−1 level 0.92 eV too high (28%). Against 46 measured levels of main-group defects in bulk crystals, placed in the middle of such stacks' channels, HSE06 gave a value for 43, and was 0.13 eV off on average (7% of the gap). That missed our marks, but beat predicting no change between like cases. Against 24 measured levels of transition metals placed likewise, HSE06 was 0.18 eV off on average (13% of the gap). That passed our check. Against 9 measured levels in insulators, which are less surely assigned, HSE06 gave a value for 7, and was 0.54 eV off on average (8% of the insulator's calculated gap), mostly too low. That missed our marks, but beat predicting no change between like cases. Against 36 measured valence offsets at insulators, HSE06 was 0.73 eV off on average (36% of their size), mostly too low. That missed our marks, but beat predicting no change between like cases. HSE06's isotropic hyperfine couplings were a median of 22% from 9 measured ones. That missed our marks, but beat predicting no change between like cases."], "members": [{"member": "5.5 Å into the 4H-SiC from interface 1, 4H-SiC(1-100) under SiO₂ (at Si92, which was bonded to four C)", "note": "In HSE06's charge +2, +1 and 0 a neighbouring C has moved into the vacant site and left its own, which makes another defect. So a level between such a charge and another joins two different defects.", "HSE06": 12.01, "HISS": 12.99, "r²SCAN": 10.68}, {"member": "3.7 Å into the 4H-SiC from interface 1, 4H-SiC(1-100) under SiO₂ (at Si118, which was bonded to four C)", "note": "In HSE06's charge +2, +1 and 0 a neighbouring C has moved into the vacant site and left its own, which makes another defect. So a level between such a charge and another joins two different defects.", "HSE06": 11.74, "HISS": 12.71, "r²SCAN": 10.39}, {"member": "2.8 Å into the 4H-SiC from interface 1, 4H-SiC(1-100) under SiO₂ (at Si121, which was bonded to four C)", "note": "In HSE06's charge +2, +1 and 0 a neighbouring C has moved into the vacant site and left its own, which makes another defect. So a level between such a charge and another joins two different defects.", "HSE06": 11.7, "HISS": 12.65, "r²SCAN": 10.38}, {"member": "1.9 Å into the 4H-SiC from interface 1, 4H-SiC(1-100) under SiO₂ (at Si131, which was bonded to four C)", "note": "In HSE06's charge +2, +1 and 0 a neighbouring C has moved into the vacant site and left its own, which makes another defect. So a level between such a charge and another joins two different defects. In HSE06's charge +2 and +1 the defect's rebonding has left Si192 short of a bond, about 4 Å away and 0.8 Å into the amorphous SiO₂ from interface 1, 4H-SiC(1-100) under SiO₂. A carrier on such an atom counts as staying at the defect, but the place given and the model of the images don't follow it there. ", "HSE06": 11.77, "HISS": 12.74, "r²SCAN": 10.44}, {"member": "1.0 Å into the 4H-SiC from interface 1, 4H-SiC(1-100) under SiO₂ (at Si151, which was bonded to three C and one O)", "note": "In HSE06's charge +3, +2, +1, 0 and −1 a neighbouring C has moved into the vacant site and left its own, which makes another defect. So a level between such a charge and another joins two different defects. In HSE06 these atoms have left their sites in the clean stack, by up to 3.7 Å: in charge +3, +2, 0, −1 and −2, C136, O209 and O210; in charge +1, O209; in charge −3 and −4, Si146 and O209. The energies and levels of such a charge include that rearrangement. In charge +1 and −4 the atoms ended in different forms in HSE06 and r²SCAN, so part of their difference is one of structure. In HSE06's charge −2 the defect's rebonding has left C98 short of a bond, about 5 Å away and 4.6 Å into the 4H-SiC from interface 1, 4H-SiC(1-100) under SiO₂. In HSE06's charge −3 and −4 the defect's rebonding has left C133 short of a bond, about 5 Å away and 2.1 Å into the 4H-SiC from interface 1, 4H-SiC(1-100) under SiO₂. A carrier on such an atom counts as staying at the defect, but the place given and the model of the images don't follow it there. A cell of twice the area moves HSE06's energy of charge +3 by -0.30 eV, −2 by -0.26 eV and −3 by +0.21 eV, so the values aren't converged to better than that.", "HSE06": 11.73, "HISS": 13.03, "r²SCAN": 10.71}], "agreement": {"margin": 0.05, "all methods": {"on_each_member's_sign": {"agree": 5, "disagree": 0}, "on_each_pair's_order": {"agree": 4, "disagree": 0, "too_close_to_tell": 6}}, "HISS against HSE06": {"on_each_member's_sign": {"agree": 5, "disagree": 0}, "on_each_pair's_order": {"agree": 4, "disagree": 0, "too_close_to_tell": 6}, "mean_difference": 1.03, "mean_absolute_difference_as_percent_of_the_mean_size": 8.8, "mean_absolute_difference_in_changes_between_members_as_percent_of_their_mean_size": 107.6}, "r²SCAN against HSE06": {"on_each_member's_sign": {"agree": 5, "disagree": 0}, "on_each_pair's_order": {"agree": 4, "disagree": 0, "too_close_to_tell": 6}, "mean_difference": -1.27, "mean_absolute_difference_as_percent_of_the_mean_size": 10.8, "mean_absolute_difference_in_changes_between_members_as_percent_of_their_mean_size": 101.5}}}, {"quantity": "the formation energy of charge −3, in eV, with atoms exchanged with their elements and the Fermi level at the valence edge of 4H-SiC", "methods_and_checks": ["Plane-wave PAW DFT, with waves that fade out about a cutoff of 510 eV and end at 561, the one k-point (¼, ¼, ¼) and 0.01 eV of Gaussian smearing. The meta-GGA r²SCAN and the screened hybrid HSE06 each relaxed all the atoms, at a fixed lattice. Each cell is a periodic stack of 200 to 350 atoms or so, and a charge's images are corrected for in a model of layered dielectrics. Each charge has the lowest form that a search found near that site with the charge kept at the defect. Where a level lies outside the stack's gap, one of its charges is only metastable, and may lie several eV over a form that gives its carrier to the bands. A layer's band edges are calculated apart, in the same functional on a k-mesh, and lined up by the potential at its inner atoms. They are the bulk material's, and lack a thin layer's confinement, though a monolayer's are those of the lone sheet. A crystal's have r²SCAN's shift from spin–orbit coupling, which nothing else has, and a glass's lie in the tails of its bands. Against 10 measured levels of dangling bonds at Si and SiC under SiO₂, HSE06 was 0.58 eV off on average (28% of the gap). That failed our check, as it did no better between like cases than predicting no change. On Si its +1/0 levels were on average 0.31 eV too low (28%), and its 0/−1 levels 0.13 eV too high (12%). On SiC those of a C adatom over a second-layer C, which may not be the measured centre, were 2.01 eV too high (62%). On the hollow site, which was tried afterwards, its +1/0 level was 0.43 eV too low (13%), and its 0/−1 level 0.92 eV too high (28%). Against 46 measured levels of main-group defects in bulk crystals, placed in the middle of such stacks' channels, HSE06 gave a value for 43, and was 0.13 eV off on average (7% of the gap). That missed our marks, but beat predicting no change between like cases. Against 24 measured levels of transition metals placed likewise, HSE06 was 0.18 eV off on average (13% of the gap). That passed our check. Against 9 measured levels in insulators, which are less surely assigned, HSE06 gave a value for 7, and was 0.54 eV off on average (8% of the insulator's calculated gap), mostly too low. That missed our marks, but beat predicting no change between like cases. Against 36 measured valence offsets at insulators, HSE06 was 0.73 eV off on average (36% of their size), mostly too low. That missed our marks, but beat predicting no change between like cases. HSE06's isotropic hyperfine couplings were a median of 22% from 9 measured ones. That missed our marks, but beat predicting no change between like cases."], "members": [{"member": "5.5 Å into the 4H-SiC from interface 1, 4H-SiC(1-100) under SiO₂ (at Si92, which was bonded to four C)", "note": "In HSE06's charge +2, +1 and 0 a neighbouring C has moved into the vacant site and left its own, which makes another defect. So a level between such a charge and another joins two different defects.", "HSE06": 14.93, "HISS": 16.35, "r²SCAN": 13.24}, {"member": "3.7 Å into the 4H-SiC from interface 1, 4H-SiC(1-100) under SiO₂ (at Si118, which was bonded to four C)", "note": "In HSE06's charge +2, +1 and 0 a neighbouring C has moved into the vacant site and left its own, which makes another defect. So a level between such a charge and another joins two different defects.", "HSE06": 14.6, "HISS": 15.98, "r²SCAN": 12.89}, {"member": "2.8 Å into the 4H-SiC from interface 1, 4H-SiC(1-100) under SiO₂ (at Si121, which was bonded to four C)", "note": "In HSE06's charge +2, +1 and 0 a neighbouring C has moved into the vacant site and left its own, which makes another defect. So a level between such a charge and another joins two different defects.", "HSE06": 14.59, "HISS": 15.97, "r²SCAN": 12.91}, {"member": "1.9 Å into the 4H-SiC from interface 1, 4H-SiC(1-100) under SiO₂ (at Si131, which was bonded to four C)", "note": "In HSE06's charge +2, +1 and 0 a neighbouring C has moved into the vacant site and left its own, which makes another defect. So a level between such a charge and another joins two different defects. In HSE06's charge +2 and +1 the defect's rebonding has left Si192 short of a bond, about 4 Å away and 0.8 Å into the amorphous SiO₂ from interface 1, 4H-SiC(1-100) under SiO₂. A carrier on such an atom counts as staying at the defect, but the place given and the model of the images don't follow it there. ", "HSE06": 14.8, "HISS": 16.22, "r²SCAN": 13.11}, {"member": "1.0 Å into the 4H-SiC from interface 1, 4H-SiC(1-100) under SiO₂ (at Si151, which was bonded to three C and one O)", "note": "In HSE06's charge +3, +2, +1, 0 and −1 a neighbouring C has moved into the vacant site and left its own, which makes another defect. So a level between such a charge and another joins two different defects. In HSE06 these atoms have left their sites in the clean stack, by up to 3.7 Å: in charge +3, +2, 0, −1 and −2, C136, O209 and O210; in charge +1, O209; in charge −3 and −4, Si146 and O209. The energies and levels of such a charge include that rearrangement. In charge +1 and −4 the atoms ended in different forms in HSE06 and r²SCAN, so part of their difference is one of structure. In HSE06's charge −2 the defect's rebonding has left C98 short of a bond, about 5 Å away and 4.6 Å into the 4H-SiC from interface 1, 4H-SiC(1-100) under SiO₂. In HSE06's charge −3 and −4 the defect's rebonding has left C133 short of a bond, about 5 Å away and 2.1 Å into the 4H-SiC from interface 1, 4H-SiC(1-100) under SiO₂. A carrier on such an atom counts as staying at the defect, but the place given and the model of the images don't follow it there. A cell of twice the area moves HSE06's energy of charge +3 by -0.30 eV, −2 by -0.26 eV and −3 by +0.21 eV, so the values aren't converged to better than that.", "HSE06": 15.51, "HISS": 17.11, "r²SCAN": 13.92}], "agreement": {"margin": 0.05, "all methods": {"on_each_member's_sign": {"agree": 5, "disagree": 0}, "on_each_pair's_order": {"agree": 9, "disagree": 0, "too_close_to_tell": 1}}, "HISS against HSE06": {"on_each_member's_sign": {"agree": 5, "disagree": 0}, "on_each_pair's_order": {"agree": 9, "disagree": 0, "too_close_to_tell": 1}, "mean_difference": 1.44, "mean_absolute_difference_as_percent_of_the_mean_size": 9.7, "mean_absolute_difference_in_changes_between_members_as_percent_of_their_mean_size": 22.1}, "r²SCAN against HSE06": {"on_each_member's_sign": {"agree": 5, "disagree": 0}, "on_each_pair's_order": {"agree": 9, "disagree": 0, "too_close_to_tell": 1}, "mean_difference": -1.67, "mean_absolute_difference_as_percent_of_the_mean_size": 11.2, "mean_absolute_difference_in_changes_between_members_as_percent_of_their_mean_size": 11.5}}}, {"quantity": "the formation energy of charge −4, in eV, with atoms exchanged with their elements and the Fermi level at the valence edge of 4H-SiC", "methods_and_checks": ["Plane-wave PAW DFT, with waves that fade out about a cutoff of 510 eV and end at 561, the one k-point (¼, ¼, ¼) and 0.01 eV of Gaussian smearing. The meta-GGA r²SCAN and the screened hybrid HSE06 each relaxed all the atoms, at a fixed lattice. Each cell is a periodic stack of 200 to 350 atoms or so, and a charge's images are corrected for in a model of layered dielectrics. Each charge has the lowest form that a search found near that site with the charge kept at the defect. Where a level lies outside the stack's gap, one of its charges is only metastable, and may lie several eV over a form that gives its carrier to the bands. A layer's band edges are calculated apart, in the same functional on a k-mesh, and lined up by the potential at its inner atoms. They are the bulk material's, and lack a thin layer's confinement, though a monolayer's are those of the lone sheet. A crystal's have r²SCAN's shift from spin–orbit coupling, which nothing else has, and a glass's lie in the tails of its bands. Against 10 measured levels of dangling bonds at Si and SiC under SiO₂, HSE06 was 0.58 eV off on average (28% of the gap). That failed our check, as it did no better between like cases than predicting no change. On Si its +1/0 levels were on average 0.31 eV too low (28%), and its 0/−1 levels 0.13 eV too high (12%). On SiC those of a C adatom over a second-layer C, which may not be the measured centre, were 2.01 eV too high (62%). On the hollow site, which was tried afterwards, its +1/0 level was 0.43 eV too low (13%), and its 0/−1 level 0.92 eV too high (28%). Against 46 measured levels of main-group defects in bulk crystals, placed in the middle of such stacks' channels, HSE06 gave a value for 43, and was 0.13 eV off on average (7% of the gap). That missed our marks, but beat predicting no change between like cases. Against 24 measured levels of transition metals placed likewise, HSE06 was 0.18 eV off on average (13% of the gap). That passed our check. Against 9 measured levels in insulators, which are less surely assigned, HSE06 gave a value for 7, and was 0.54 eV off on average (8% of the insulator's calculated gap), mostly too low. That missed our marks, but beat predicting no change between like cases. Against 36 measured valence offsets at insulators, HSE06 was 0.73 eV off on average (36% of their size), mostly too low. That missed our marks, but beat predicting no change between like cases. HSE06's isotropic hyperfine couplings were a median of 22% from 9 measured ones. That missed our marks, but beat predicting no change between like cases."], "members": [{"member": "5.5 Å into the 4H-SiC from interface 1, 4H-SiC(1-100) under SiO₂ (at Si92, which was bonded to four C)", "note": "In HSE06's charge +2, +1 and 0 a neighbouring C has moved into the vacant site and left its own, which makes another defect. So a level between such a charge and another joins two different defects.", "HSE06": 18.31, "HISS": 20.21, "r²SCAN": 16.23}, {"member": "3.7 Å into the 4H-SiC from interface 1, 4H-SiC(1-100) under SiO₂ (at Si118, which was bonded to four C)", "note": "In HSE06's charge +2, +1 and 0 a neighbouring C has moved into the vacant site and left its own, which makes another defect. So a level between such a charge and another joins two different defects.", "HSE06": 17.9, "HISS": 19.77, "r²SCAN": 15.83}, {"member": "2.8 Å into the 4H-SiC from interface 1, 4H-SiC(1-100) under SiO₂ (at Si121, which was bonded to four C)", "note": "In HSE06's charge +2, +1 and 0 a neighbouring C has moved into the vacant site and left its own, which makes another defect. So a level between such a charge and another joins two different defects.", "HSE06": 18.11, "HISS": 20.0, "r²SCAN": 16.04}, {"member": "1.9 Å into the 4H-SiC from interface 1, 4H-SiC(1-100) under SiO₂ (at Si131, which was bonded to four C)", "note": "In HSE06's charge +2, +1 and 0 a neighbouring C has moved into the vacant site and left its own, which makes another defect. So a level between such a charge and another joins two different defects. In HSE06's charge +2 and +1 the defect's rebonding has left Si192 short of a bond, about 4 Å away and 0.8 Å into the amorphous SiO₂ from interface 1, 4H-SiC(1-100) under SiO₂. A carrier on such an atom counts as staying at the defect, but the place given and the model of the images don't follow it there. ", "HSE06": 18.47, "HISS": 20.39, "r²SCAN": 16.38}, {"member": "1.0 Å into the 4H-SiC from interface 1, 4H-SiC(1-100) under SiO₂ (at Si151, which was bonded to three C and one O)", "note": "In HSE06's charge +3, +2, +1, 0 and −1 a neighbouring C has moved into the vacant site and left its own, which makes another defect. So a level between such a charge and another joins two different defects. In HSE06 these atoms have left their sites in the clean stack, by up to 3.7 Å: in charge +3, +2, 0, −1 and −2, C136, O209 and O210; in charge +1, O209; in charge −3 and −4, Si146 and O209. The energies and levels of such a charge include that rearrangement. In charge +1 and −4 the atoms ended in different forms in HSE06 and r²SCAN, so part of their difference is one of structure. In HSE06's charge −2 the defect's rebonding has left C98 short of a bond, about 5 Å away and 4.6 Å into the 4H-SiC from interface 1, 4H-SiC(1-100) under SiO₂. In HSE06's charge −3 and −4 the defect's rebonding has left C133 short of a bond, about 5 Å away and 2.1 Å into the 4H-SiC from interface 1, 4H-SiC(1-100) under SiO₂. A carrier on such an atom counts as staying at the defect, but the place given and the model of the images don't follow it there. A cell of twice the area moves HSE06's energy of charge +3 by -0.30 eV, −2 by -0.26 eV and −3 by +0.21 eV, so the values aren't converged to better than that.", "HSE06": 18.99, "HISS": 20.96, "r²SCAN": 16.98}], "agreement": {"margin": 0.05, "all methods": {"on_each_member's_sign": {"agree": 5, "disagree": 0}, "on_each_pair's_order": {"agree": 10, "disagree": 0}}, "HISS against HSE06": {"on_each_member's_sign": {"agree": 5, "disagree": 0}, "on_each_pair's_order": {"agree": 10, "disagree": 0}, "mean_difference": 1.91, "mean_absolute_difference_as_percent_of_the_mean_size": 10.4, "mean_absolute_difference_in_changes_between_members_as_percent_of_their_mean_size": 9.1}, "r²SCAN against HSE06": {"on_each_member's_sign": {"agree": 5, "disagree": 0}, "on_each_pair's_order": {"agree": 10, "disagree": 0}, "mean_difference": -2.06, "mean_absolute_difference_as_percent_of_the_mean_size": 11.2, "mean_absolute_difference_in_changes_between_members_as_percent_of_their_mean_size": 6.7}}}]}